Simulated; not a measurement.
{"formula": "Bi2TeS5", "space_group": "Cmcm", "property": "large polarons", "method": {"name": "r²SCAN+rVV10, by Fröhlich's model and Feynman's solution of it, from the band masses, the Born charges and the vibrations at Γ, with the response to a field in r²SCAN", "program": "dft", "known_error": "In our tests on six simple semiconductors and halides, the electrons' coupling lay within 20% of the value that follows from measurements in five (listed by Devreese, arXiv:cond-mat/0004497) and was half of it in CuCl (whose measured phonon we took from memory), and holes, edges of d or f bands and compounds of Pb, Bi or Po weren't tested."}, "notes": ["Spin–orbit coupling is left out. Where an edge is made of the levels of Bi or Te, other than s levels, it can change that carrier's mass severalfold, and the other values change with the mass.", "Masses are in electron masses, at the polar phonons' energy from each band edge, and α is the Fröhlich coupling. The model leaves out short-range forces, which can trap a carrier whatever its α.", "Here k is in the reciprocal vectors of the cell that is given.", "The remaining notes are on the crystal's structure and ground state.", "The ground state's two gaps alone don't show whether spin–orbit coupling has inverted the bands.", "Without spin–orbit coupling, the gap in r²SCAN+rVV10 of a compound of Pb, Bi or Po can be far wider than the real one, as it is in PbTe and Bi₂Te₃."], "caution": "Some of these results are doubtful; see the notes after them.", "values": {"electron_frohlich_coupling": null, "electron_polaron_binding_meV": null, "electron_polaron_mass_m_e": null, "hole_frohlich_coupling": null, "hole_polaron_binding_meV": null, "hole_polaron_mass_m_e": null, "mean_longitudinal_polar_phonon_meV": null}, "structure": {"cell": {"a": 5.502, "b": 13.951, "c": 12.69}, "sites": [["Bi", "8f", 0, 0.1678, 0.0675], ["Te", "4c", 0, 0.8341, 0.25], ["S", "4c", 0, 0.2904, 0.25], ["S", "8f", 0, 0.0522, 0.6133], ["S", "8f", 0, 0.3144, 0.5579]], "relaxed_in": "r²SCAN+rVV10", "starting_structure": "a calculated one from the Alexandria database"}, "ground_state": {"method": "r²SCAN+rVV10", "program": "dft", "energy_above_hull_meV_per_atom": 122, "magnetic_order": "none"}, "notes_on_the_results": {"notes": ["A vibration at Γ is imaginary, at 179i cm⁻¹, so the crystal would distort. That vibration's kinetic energy is 75% S and 24% Te.", "ε∞ is 14.77. What follows is for the undistorted crystal, and leaves out any vibration that stays imaginary with the long wave's own field. By the others, 1/ε∞ − 1/ε₀, as a mean over directions, is 0.0674. The longitudinal polar modes that screen most lie between 15 and 43 meV. Of all this, only ε∞ counts as a value.", "Electrons, at the zone-boundary point k = (0.5, 0.5, 0): the conductivity mass is 0.15, and α uses ⟨√m⟩² = 0.27. Summed over the polar modes, α is 0.94, and with a mean phonon of 23 meV the length √(ħ/2mω) is 24.3 Å. The polaron is bound by 22.4 meV, and its mass is 0.19. With the band's anisotropy, the coupling is taken to add to the polaron's mass as α = 1.42 would in a round band. By direction and band, the masses run from about 0.054 to 2.0 or more, so one mass stands for them only roughly. None of these numbers for the electrons counts as a value, since the crystal would distort.", "Holes, at a point near k = (0.57, 0, 0): the conductivity mass is 0.55, and α uses ⟨√m⟩² = 0.68, over 2 bands. Summed over the polar modes, α is 1.44, and with a mean phonon of 24 meV the length √(ħ/2mω) is 15.4 Å. The polaron is bound by 34.8 meV, and its mass is 0.77. With the band's anisotropy, the coupling is taken to add to the polaron's mass as α = 1.77 would in a round band. By direction and band, the masses run from about 0.077 to 2.8 or more, so one mass stands for them only roughly. None of these numbers for the holes counts as a value, since the crystal would distort.", "With so narrow a calculated gap, ε∞ and a light band's mass can be far off, and the polarons' values with them."]}, "run_times": {"this_property": ["r²SCAN+rVV10 finite-difference Γ-point phonons with their ground state (16 atoms, 80 k-points): 2.5 min on 16 vCPUs (AMD EPYC).", "r²SCAN DFPT permittivity and Born charges with their ground state (16 atoms, 80 k-points, 270-point k-mesh for the density and further k-points of its own for the field's response): 11 s on one H100 GPU.", "r²SCAN+rVV10 single point with band energies, 2 runs (16 atoms, 48 k-points): 19 s (bands at 91 k-points) and 23 s (bands at 98 k-points) on 16 vCPUs (AMD EPYC).", "r²SCAN+rVV10 single point with band energies, 2 runs (16 atoms, 48 k-points): 14 s (bands at 1 k-point) and 17 s (bands at 7 k-points) on 4 vCPUs (AMD EPYC).", "Together these used 54 vCPU-minutes and 11 s of an H100."]}}